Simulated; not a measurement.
{"formula": "Hf3AgC", "space_group": "Cmcm", "property": "electric field gradients and quadrupole couplings", "method": {"name": "r²SCAN", "program": "dft", "known_error": "In our tests on 74 crystals, 83 quadrupole couplings of various elements lay typically 10% from the measured ones, and within 25% four times in five, though small ones can be far off."}, "notes": ["The gradients are for atoms at rest. Vzz is the tensor's principal value of largest size. A coupling is the size of eQVzz/h, for the isotope's tabulated quadrupole moment Q (Stone, IAEA, INDC(NDS)-0833, 2021). A site's number counts its element's sites in the structure's order.", "Spin–orbit coupling is left out, which can move the gradients at and beside Hf. In our tests it moved some heavy elements' by next to nothing, and Bi's in Bi₂Se₃ by over half."], "caution": "Some of these results are doubtful; see the notes after them.", "structure": {"cell": {"a": 3.326, "b": 11.731, "c": 8.982}, "sites": [["Hf", "4c", 0, 0.047, 0.25], ["Hf", "8f", 0, 0.3752, 0.0511], ["Ag", "4c", 0, 0.7474, 0.25], ["C", "4a", 0, 0, 0]], "relaxed_in": "r²SCAN", "starting_structure": "a calculated one from the Alexandria database"}, "values": {"sites": {"Hf1": {"Vzz_1e21_V_per_m2": -26.4, "asymmetry": 0.92, "Vzz_axis": "along c", "isotope": "177Hf", "quadrupole_coupling_size_MHz": 2149, "highest_NQR_line_MHz": 419}, "Hf2": {"Vzz_1e21_V_per_m2": 14.6, "asymmetry": 0.07, "Vzz_axis": "at 89° to its shortest bond (to C)", "isotope": "177Hf", "quadrupole_coupling_size_MHz": 1192, "highest_NQR_line_MHz": 255}, "Ag": {"Vzz_1e21_V_per_m2": 9.85, "asymmetry": 0.46}, "C": {"Vzz_1e21_V_per_m2": 0.32, "asymmetry": 0.02}}}, "ground_state": {"method": "r²SCAN", "program": "dft", "energy_above_hull_meV_per_atom": 36, "magnetic_order": "none"}, "notes_on_the_results": {"notes": ["At Ag and C, a coarser mesh of k-points may change the gradient by up to a quarter, or by 0.04 × 10²¹ V/m² where it is small.", "Where the asymmetry is near 1, Vzz's sign and axis say little."]}, "run_times": {"this_property": ["r²SCAN single point with electric field gradients, 2 runs (10 atoms): 16 s (1,176 k-points) and 29 s (2,520 k-points) on 16 vCPUs (AMD EPYC)."]}}